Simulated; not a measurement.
{"formula": "La3In2Al2", "space_group": "C2/m", "property": "plasma frequency and Fermi velocity", "method": {"name": "r²SCAN", "program": "The DFT code and BoltzTraP2 26.3.1", "known_error": "In our tests on 28 metals, its plasma frequencies missed the measured ones by 13% in the median and were mostly too high, most of all in the magnets Fe and FeSn, at 1.7 and 2.6 times the measured."}, "notes": ["BoltzTraP2 interpolated the bands from 770 irreducible k-points. The sums over the Fermi surface are at 300 K, without spin–orbit coupling. The plasma frequency is Drude's, unscreened. All electrons are taken to have one mean free path λ, which isn't calculated. Correlations that make electrons heavier are left out.", "These are the figures of the magnetic order that is given, and can change much with that order."], "caution": "The crystal's structure or ground state is in some doubt; see the notes after the results.", "values": {"plasma_frequency_eV": 2.66, "rms_fermi_velocity_1e5_m_per_s": 3.46, "resistivity_times_mean_free_path_1e-16_ohm_m2": 25.4, "lowest_plasma_frequency_eV": 2.26, "highest_plasma_frequency_eV": 3.12, "resistivity_times_mean_free_path_along_best_axis_1e-16_ohm_m2": 19.1, "resistivity_times_mean_free_path_along_worst_axis_1e-16_ohm_m2": 34.5, "spin_polarisation_of_current_percent": 12}, "structure": {"cell": {"a": 12.096, "b": 4.382, "c": 8.594, "beta": 113.8}, "sites": [["La", "2a", 0, 0, 0], ["La", "4i", 0.1906, 0, 0.6455], ["In", "4i", 0.4716, 0, 0.6674], ["Al", "4i", 0.3078, 0, 0.061]], "relaxed_in": "r²SCAN", "starting_structure": "a calculated one from the Alexandria database"}, "ground_state": {"method": "r²SCAN", "program": "dft", "energy_above_hull_meV_per_atom": 53, "magnetic_order": "ferromagnetic"}, "notes_on_the_results": {"notes": ["The plasma frequency is 3.12 eV along b, 2.52 at 8° from c and 2.26 at 8° from the normal to the bc plane, with a root mean square of 2.66.", "The resistivity times λ is 19.1 × 10⁻¹⁶ Ω m² along b, 27.2 at 7° from c and 34.5 at 7° from the normal to the bc plane, with a harmonic mean of 25.4.", "The mean plasma frequency is 1.99 eV for the majority spin and 1.76 eV for the minority spin, which add in squares. In these sums the two spins have 0.37 and 0.31 states per eV and atom, with root-mean-square velocities of 3.52 and 3.40 × 10⁵ m/s. With one relaxation time, the current's spin polarisation is 12%, in favour of the majority spin.", "The remaining notes are on the crystal's structure and ground state.", "DFT often gives a metal weak moments that the real one lacks, so this one's may not be real."]}, "run_times": {"this_property": ["r²SCAN single point with band energies, 5 runs (7 atoms, 480 k-points, spin-polarised): from 22 s (bands at 264 k-points) to 79 s (bands at 770 k-points) on 16 vCPUs (AMD EPYC), summing to 3.9 min.", "BoltzTraP2, band interpolation and Boltzmann transport, 3 runs (7 atoms, 11 bands): from 5 s (119 irreducible k-points) to 6 s (770 irreducible k-points) on 4 vCPUs (AMD EPYC), summing to 16 s.", "Together these used 64 vCPU-minutes."]}}